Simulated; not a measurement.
{"formula": "NiMn2S4", "space_group": "C2/m", "property": "band gap", "method": {"name": "HSE06, without phonons or spin–orbit coupling", "program": "dft", "known_error": "In our tests HSE06 and r²SCAN disagreed on which magnets are half-metals, as on Co₂MnSi and Co₂FeSi, and we have no test of one spin's gap against measurement."}, "notes": ["HSE06 exaggerates a metal's splitting of the spins, and can make a half-metal of one that really has no such gap, or no moments.", "The calculation keeps the crystal's symmetry, so it could miss a gap that needs orbitals or charges to order, or atoms to pair.", "The remaining notes are on the crystal's structure and ground state.", "Without a U, r²SCAN can turn an insulating sulfide or selenide with moments into a metal, as r²SCAN did GaV₄S₈ in our tests, though most such metals had no gap in HSE06 either.", "r²SCAN can give a metal moments that are too large, or that the real one lacks, and can choose the wrong order."], "values": {"band_gap_eV": 0.0, "gap_of_one_spin_eV": 2.28}, "structure": {"cell": {"a": 12.307, "b": 3.484, "c": 5.991, "beta": 117.04}, "sites": [["Ni", "2a", 0, 0, 0], ["Mn", "4i", 0.2636, 0, 0.2792], ["S", "4i", 0.118, 0, 0.4441], ["S", "4i", 0.3691, 0, 0.0237]], "relaxed_in": "r²SCAN", "starting_structure": "a calculated one from the Alexandria database"}, "ground_state": {"method": "r²SCAN", "program": "dft", "energy_above_hull_meV_per_atom": 52, "band_gap_eV": 0.0, "magnetic_order": "ferrimagnetic"}, "notes_on_the_results": {"notes": ["It is a half-metal in HSE06: the minority spin has a gap of 2.28 eV, with the Fermi level about 0.6 eV above the gap's lower edge.", "In r²SCAN it is a half-metal too.", "The remaining notes are on the crystal's structure and ground state.", "Another structure of this formula, one built by analogy with a form of NiCo₂S₄, in space group Fd-3m, lies 50 meV per atom below the crystal."]}, "run_times": {"this_property": ["HSE06 single point with band energies, 2 runs (7 atoms, 135 k-points, bands at 13 k-points, spin-polarised): 47 to 55 s each on 16 vCPUs (Intel Xeon).", "PBEsol+U single point, 6 runs (7 atoms, 36 k-points, spin-polarised): 6 to 10 s each on 4 vCPUs (Intel Xeon), summing to 45 s.", "PBEsol+U search for the lowest filling of the orbitals (7 atoms, 36 k-points, spin-polarised, light settings): 5 s on 4 vCPUs (Intel Xeon).", "Together these used 31 vCPU-minutes."]}}